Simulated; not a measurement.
{"formula": "NiIr2Pt", "space_group": "P4mm", "property": "magnetic ordering temperature, exchange couplings and magnons", "method": {"name": "r²SCAN linear response, with a classical Monte Carlo", "program": "The DFT code and UppASD 6.0.2"}, "notes": ["The spins are turned slightly, with all the electrons free to relax, and the energy is mapped on E = −Σ J e·e over pairs of unit vectors, so a positive J favours parallel spins.", "The Curie–Weiss temperature is much rougher than an ordering temperature, and can have the wrong sign where couplings compete.", "A coupling's neighbours are the number of such pairs that an atom of its first site has, on average.", "An element's sites are numbered as they come in the structure.", "The values leave out spin–orbit coupling."], "caution": "Some of these results are doubtful; see the notes after them.", "structure": {"cell": {"a": 2.714, "c": 7.393}, "sites": [["Ni", "1a", 0, 0, 0], ["Ir", "1a", 0, 0, 0.4843], ["Ir", "1b", 0.5, 0.5, 0.2335], ["Pt", "1b", 0.5, 0.5, 0.7568]], "relaxed_in": "r²SCAN", "starting_structure": "a calculated one from the Alexandria database"}, "values": {"neel_temperature_K": 126, "mean_field_temperature_K": 139, "curie_weiss_temperature_K": 107, "model_keeps_the_order": true, "magnon_bandwidth_meV": 175, "mean_spins_with_what_they_induce_μB": {"Ni": 0.6}, "chief_couplings": [{"pair": "Ni–Ni", "distance_Å": 2.71, "neighbours": 4, "spins": "opposed", "J_meV": 1.26}, {"pair": "Ni–Ni", "distance_Å": 3.84, "neighbours": 4, "spins": "parallel", "J_meV": 2.34}, {"pair": "Ni–Ni", "distance_Å": 5.43, "neighbours": 4, "spins": "parallel", "J_meV": 1.44}, {"pair": "Ni–Ni", "distance_Å": 6.07, "neighbours": 8, "spins": "opposed", "J_meV": 0.24}, {"pair": "Ni–Ni", "distance_Å": 7.68, "neighbours": 4, "spins": "parallel", "J_meV": 0.47}, {"pair": "Ni–Ni", "distance_Å": 9.57, "neighbours": 16, "spins": "opposed", "J_meV": -0.74}, {"pair": "Ni–Ni", "distance_Å": 10.66, "neighbours": 8, "spins": "parallel", "J_meV": 1.0}]}, "ground_state": {"method": "r²SCAN", "program": "dft", "energy_above_hull_meV_per_atom": 64, "magnetic_order": "antiferromagnetic", "kind_of_order_is_decided_in_this_method": false}, "notes_on_the_results": {"notes": ["In this calculation it is a metal. The moment on Ir1 (0.22 μB) counts as induced, and not as a spin. Induced moments are by Hirshfeld's partitioning.", "All of one atom's couplings add up to: Ni +36.1 meV. In such a sum each counts as positive where it favours this order. The model fades them out between 12 and 24 Å, and each sum is of the faded ones, though the chief couplings are given whole. In the model, parallel spins lie 4.2 meV per spin above this order, with the structure held.", "In the model this order is stable against every small turn, so no spiral, canting or other order lies lower.", "Moments this small change their size as they turn, which the model leaves out, so the temperatures may be wrong by a factor of two or more. Couplings that oppose this order cancel 35% of those that favour it. The Monte Carlo's figure is sensitive to errors in that share.", "The magnons are from linear spin-wave theory without anisotropy, and long waves travel at 39 km/s in the fastest direction. The long waves' speed in the slowest direction couldn't be settled. But the long waves depend too much on distant couplings for that to be given as a value. The higher magnons would be broadened by the electrons' spin flips. The model holds these small moments at a fixed size, so its magnons may be far off.", "The response is on a k-mesh of 1,183 points, with a smearing of 0.1 eV.", "A metal's distant couplings converge slowly. In our test on 142 metals of up to 16 atoms, by the force theorem, a k-mesh 1.5 times as fine, with the couplings faded out by 36 Å, changed the mean-field temperature by a median 1%. It changed those stiffnesses and magnon speeds that we would give as values by a median 3%, and one in ten by over 14%, and it reversed the order's stability against small turns in 9 of the metals.", "The remaining notes are on the crystal's structure and ground state.", "The magnetic order is undecided, since the lowest states are too close to rank with confidence. DFT often gives a metal weak moments that the real one lacks, so this one's may not be real."]}, "run_times": {"this_property": ["r²SCAN single point (8 atoms, 128 k-points, spin-polarised, light settings): 13 s on 4 vCPUs (AMD EPYC).", "r²SCAN single point with exchange couplings (8 atoms, 1,183 k-points, spin-polarised): 13 min on 8 vCPUs (Intel Xeon).", "UppASD, classical Heisenberg Monte Carlo temperature scan with the model's ground state and spin waves (2 spins and 1,046 couplings per cell, supercells of some thousands of spins): 6.5 min on 2 vCPUs (AMD EPYC).", "Together these used 1.9 vCPU-hours."]}}